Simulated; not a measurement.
{"formula": "Cs2SeCl6", "space_group": "Fm-3m", "property": "infrared spectrum", "method": {"name": "r²SCAN+rVV10, from the harmonic vibrations at Γ and the Born charges, with the response to a field in r²SCAN", "program": "dft", "known_error": "In our tests of r²SCAN on 200 measured infrared and Raman lines of 41 crystals, half of the frequencies were within 1.6% and nine in ten within 7%, soft ones worst, but no intensity was compared with a measurement."}, "notes": ["By symmetry, the optical modes are A1g + Eg + 2T2g, seen in Raman spectra alone; 3T1u, seen in infrared spectra alone; and T1g + T2u, seen in neither.", "Only a few kinds of bond are examined in naming a mode's motion, so it may also stretch others.", "The lines are at their harmonic, transverse frequencies. Stability away from Γ wasn't calculated. Intensities are areas, averaged over directions and for a mole of the formula as it's written. A relative one has the largest as 100, and is null where symmetry forbids the line. Only the main shares of the kinetic energy are given.", "The remaining notes are on the crystal's structure and ground state.", "The gap of a halide in r²SCAN+rVV10 is typically 25 to 35% too narrow, by our tests."], "values": {"infrared_active_lines": 3, "strongest_line_cm-1": 258, "its_intensity_km_per_mol": 1485, "total_intensity_km_per_mol": 1636, "highest_polar_longitudinal_frequency_cm-1": 309, "lines": [{"frequency_cm-1": 56, "symmetry": "T2g", "relative_intensity": null, "raman_active": true, "kinetic_energy": "Cs 97%"}, {"frequency_cm-1": 75, "symmetry": "T1u", "relative_intensity": 10, "raman_active": false, "kinetic_energy": "Cs 50%, Cl 32%, Se 18%"}, {"frequency_cm-1": 76, "symmetry": "T1g", "relative_intensity": null, "raman_active": false, "kinetic_energy": "Cl 100%", "motion": "turns SeCl₆ groups"}, {"frequency_cm-1": 126, "symmetry": "T2u", "relative_intensity": null, "raman_active": false, "kinetic_energy": "Cl 100%", "motion": "bends SeCl₆ groups"}, {"frequency_cm-1": 156, "symmetry": "T1u", "relative_intensity": 0, "raman_active": false, "kinetic_energy": "Cl 92%", "motion": "bends SeCl₆ groups"}, {"frequency_cm-1": 163, "symmetry": "T2g", "relative_intensity": null, "raman_active": true, "kinetic_energy": "Cl 97%", "motion": "bends SeCl₆ groups"}, {"frequency_cm-1": 230, "symmetry": "Eg", "relative_intensity": null, "raman_active": true, "kinetic_energy": "Cl 100%", "motion": "stretches Se–Cl antisymmetrically"}, {"frequency_cm-1": 258, "symmetry": "T1u", "relative_intensity": 100, "raman_active": false, "kinetic_energy": "Se 62%, Cl 38%", "motion": "stretches Se–Cl antisymmetrically"}, {"frequency_cm-1": 278, "symmetry": "A1g", "relative_intensity": null, "raman_active": true, "kinetic_energy": "Cl 100%", "motion": "stretches Se–Cl symmetrically"}]}, "structure": {"cell": {"a": 10.204}, "sites": [["Cs", "8c", 0.25, 0.25, 0.25], ["Se", "4a", 0, 0, 0], ["Cl", "24e", 0.2373, 0, 0]], "relaxed_in": "r²SCAN+rVV10", "starting_structure": "a measured one from the Crystallography Open Database"}, "ground_state": {"method": "r²SCAN+rVV10", "program": "dft", "energy_above_hull_meV_per_atom": 0, "magnetic_order": "none"}, "notes_on_the_results": {"notes": ["The Born charges, as means over directions and each element's atoms, are 1.31 for Cs, 4.07 for Se and −1.12 for Cl. A line's dipole needn't follow from the mean Born charges, since their principal values run from −2.27 to −0.54 for Cl. A flat surface's strongest phonon polariton, at which the permittivity is −1, lies at 298 cm⁻¹."]}, "run_times": {"this_property": ["r²SCAN+rVV10 finite-difference Γ-point phonons with their ground state (9 atoms, 4×4×4 k-mesh): 19 s on 16 vCPUs (AMD EPYC).", "r²SCAN DFPT permittivity and Born charges with their ground state (9 atoms, 4×4×4 k-mesh, further k-points of its own for the field's response): 22 s on 4 vCPUs (AMD EPYC).", "Together these used 6.5 vCPU-minutes."]}}